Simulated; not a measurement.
{"formula": "AsSeI", "space_group": "P2_1/c", "property": "an insulator's quasiparticle gap, as photoemission measures it", "method": {"name": "G₀W₀, starting from the crystal as relaxed in r²SCAN+rVV10", "program": "dft", "settings": {"start": "HSE06"}, "as_run": ["G₀W₀ from HSE06, by the DFT code, on the structure that r²SCAN+rVV10 relaxed in the DFT code, with the screening's full dependence on frequency and without spin–orbit coupling or phonons."], "by_quantity": ["band gap, least direct gap: G₀W₀ from HSE06"], "in_general": "One step of many-body perturbation theory corrects a starting functional's band edges for screened exchange and correlation. Excitons, phonons and spin–orbit coupling, which usually lower absorption edges, are left out. Started from r²SCAN it averaged 0.1 eV above 24 simple solids' measured gaps, and started from HSE06 0.3, scattering by 0.2. From r²SCAN, shallow filled d levels left gaps too narrow, by 1.4 eV in CuCl and 0.5 in ZnO, probably partly because our basis is incomplete. The DFT code calculates the quasiparticle levels. Our own scripts extrapolate them in plane waves and k-points, interpolate the corrections onto the crystal's denser bands, and for heavy atoms may estimate spin–orbit coupling from its effect in r²SCAN."}, "notes": ["G₀W₀ from HSE06, by the DFT code, on the structure that r²SCAN+rVV10 relaxed in the DFT code, with the screening's full dependence on frequency and without spin–orbit coupling or phonons."], "structure": {"cell": {"a": 8.903, "b": 4.097, "c": 13.001, "beta": 130.51}, "sites": [["As", "4e", 0.2207, 0.1269, 0.3616], ["Se", "4e", 0.0882, 0.5458, 0.1853], ["I", "4e", 0.3587, -0.0036, 0.0808]], "relaxed_in": "r²SCAN+rVV10", "starting_structure": "a measured one from the Crystallography Open Database"}, "values": {"band_gap_by_G₀W₀_from_HSE06_in_eV": 2.4, "least_direct_gap_by_G₀W₀_from_HSE06_in_eV": 2.47, "excess_of_the_least_direct_gap_over_the_band_gap_by_G₀W₀_from_HSE06_in_eV": 0.07}, "notes_on_the_results": {"notes": ["Band gap by G₀W₀: 2.40 eV, indirect, from Γ to the zone-boundary point k = (0.5, 0, 0). The least direct gap is 2.47 eV, at the zone-boundary point k = (0.5, 0, 0). Here k is in the reciprocal axes of the conventional cell.", "In HSE06, G₀W₀'s two edge states lie 2.05 eV apart. With bare exact exchange in place of HSE06's exchange and correlation they would lie 7.3 eV apart, so screening takes back 4.9 eV. The quasiparticles' weights Z are 0.77 at the top and 0.79 at the bottom.", "Convergence: 20 k-points, with the screening and the empty bands cut off at 100 eV, give an unconverged 2.35 eV. Extrapolating the mesh, from 8 and 20 points, changes that by 0.00 eV. Extrapolating the basis, by runs with harder PAW files and cutoffs of up to 260 eV on a coarser mesh, from r²SCAN, and by a remainder that is fitted to higher cutoffs in small cells, changes it by +0.06 eV. The numerical error is about ±0.06 eV, mostly from the basis.", "Spin–orbit coupling narrows r²SCAN's gap by 0.05 eV."], "on_the_method": {"caveats": ["The numerical error is about ±0.06 eV, mostly from the basis."], "uncertainty_of_the_calculation": {"band gap": "0.06 eV"}}}, "run_times": {"this_calculation": ["G₀W₀@HSE06 quasiparticle energies with their ground state, 2 runs (12 atoms, 915 bands, 100 eV screening cutoff): 7.3 min (8 k-points) and 21 min (20 k-points) on 16 vCPUs.", "G₀W₀@r²SCAN quasiparticle energies with their ground state, 3 runs (12 atoms, 2 k-points): from 1.7 min (915 bands, 100 eV screening cutoff) to 39 min (1,831 bands, 165 eV screening cutoff) on 4 vCPUs (Intel Xeon), summing to 44 min.", "G₀W₀@r²SCAN quasiparticle energies with their ground state (12 atoms, 2 k-points, 3,528 bands, 260 eV screening cutoff): 29 min on 16 vCPUs (Intel Xeon).", "r²SCAN+rVV10 single point with band energies (12 atoms, 30 k-points, bands at 7 k-points): 24 s on 4 vCPUs (Intel Xeon).", "r²SCAN single point, 2 runs (12 atoms): 16 s (30 k-points) and 32 s (108 k-points) on 4 vCPUs (Intel Xeon).", "r²SCAN single point with band energies (12 atoms, 30 k-points, bands at 85 k-points): 11 s on 16 vCPUs (AMD EPYC).", "r²SCAN single point with band energies, 2 runs (12 atoms, 30 k-points): 16 s (bands at 22 k-points) and 18 s (bands at 2 k-points) on 4 vCPUs.", "r²SCAN+SOC single point with band energies (12 atoms, 30 k-points, with a search for the band edges over many further k-points): 9.8 min on 16 vCPUs (AMD EPYC).", "Together these used 21 vCPU-hours."]}}